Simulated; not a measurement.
{"formula": "Sc3TaO7", "space_group": "Cmcm", "property": "dielectric response", "method": {"name": "r²SCAN perturbation theory, at 0 K", "program": "dft"}, "notes": ["The indices and the reflectance, at normal incidence, hold well below the gap and above the vibrations, and the polarisability is by Clausius and Mossotti's relation. A single permittivity is a mean over directions, and the single index and the reflectance follow from the mean electronic permittivity. The principal indices are listed lowest first, and the birefringence is their spread.", "Tensors have x along a and y in the plane of a and b, and a Born tensor is that of the atom at its site's listed position, with a row for each direction of the field. An element's sites are numbered in the structure's order.", "The listed frequencies are harmonic, at Γ and transverse, with each degenerate set given once, and a negative one is imaginary. Stability away from Γ wasn't calculated.", "The values leave out spin–orbit coupling.", "The remaining notes are on the crystal's structure and ground state.", "In a wide-gap oxide of Ti, V, Nb, Ta, Mo or W, the gap in r²SCAN is typically 0 to 15% below the measured edge of absorption, by our tests."], "values": {"static_permittivity": null, "electronic_permittivity": 4.85, "ionic_permittivity": null, "refractive_index": 2.2, "principal_refractive_indices": [2.161, 2.21, 2.239], "birefringence": 0.078, "reflectance_below_the_gap": 0.141, "electronic_polarisability_Å3_per_formula_unit": 16.9, "static_permittivity_tensor": null, "electronic_permittivity_tensor": [[5.01, 0, 0], [0, 4.88, 0], [0, 0, 4.67]], "born_charges_e": [{"site": "Sc1", "mean": 4.06, "tensor": [[4.1, 0, 0], [0, 3.6, 0.05], [0, 0.01, 4.48]]}, {"site": "Sc2", "mean": 4.05, "tensor": [[3.88, 0.03, 0], [0.33, 4.43, 0], [0, 0, 3.85]]}, {"site": "Ta", "mean": 7.0, "tensor": [[7.84, 0, 0], [0, 6.85, -0.59], [0, -0.91, 6.29]]}, {"site": "O1", "mean": -2.74, "tensor": [[-3.1, 0, 0], [0, -2.8, 0], [0, 0, -2.31]]}, {"site": "O2", "mean": -2.81, "tensor": [[-1.78, 0, 0], [0, -2.38, 0], [0, 0, -4.28]]}, {"site": "O3", "mean": -2.71, "tensor": [[-2.85, 0, 0], [0, -2.57, 0], [0, 0, -2.71]]}, {"site": "O4", "mean": -2.73, "tensor": [[-2.99, 1.07, -0.21], [1.01, -2.89, 0.24], [-0.37, 0.52, -2.29]]}], "infrared_active_frequencies_cm-1": [-141, -122, 25, 64, 97, 124, 149, 163, 174, 186, 208, 223, 229, 246, 270, 301, 323, 326, 343, 344, 363, 425, 455, 475, 520, 526, 549, 648, 694, 735], "permittivity_that_each_adds": null, "other_optical_frequencies_cm-1": [-155, 112, 133, 155, 171, 198, 217, 219, 229, 246, 255, 261, 306, 312, 326, 327, 352, 365, 385, 397, 407, 415, 477, 495, 503, 539, 556, 606, 693, 736, 763, 837, 937], "highest_polar_longitudinal_frequency_cm-1": 802}, "structure": {"cell": {"a": 7.063, "b": 9.992, "c": 7.141}, "sites": [["Sc", "4a", 0, 0, 0], ["Sc", "8g", 0.2309, 0.2644, 0.25], ["Ta", "4b", 0, 0.5, 0], ["O", "4c", 0, 0.1425, 0.25], ["O", "4c", 0, 0.4186, 0.25], ["O", "4c", 0, 0.8724, 0.25], ["O", "16h", 0.2055, 0.3725, 0.5392]], "relaxed_in": "r²SCAN", "starting_structure": "a guess, made by putting other elements into another crystal's structure, and relaxing or resizing it with learned potentials"}, "ground_state": {"method": "r²SCAN", "program": "dft", "energy_above_hull_meV_per_atom": 108, "magnetic_order": "none"}, "notes_on_the_results": {"notes": ["The static permittivity is too unsure to count as a result. A vibration at Γ is imaginary, at 155i cm⁻¹, so in r²SCAN the crystal would distort, unless zero-point motion or heat holds it. The ions' response holds only at a minimum. Moving the atoms along the vibration at 155i cm⁻¹ would lower the space group to C222_1. From the electrons and the real vibrations alone, the static permittivity would be 20.4 along a, 51.0 along b and 50.7 along c, with a mean of 40.7. That leaves out a polar vibration that came out imaginary or at zero, so a real crystal's value may be far higher for a field along that vibration's dipole.", "The lowest optical vibration's kinetic energy is 72% Sc and 26% O, and the highest one's 99% O.", "By site, the lowest vibration's kinetic energy is 70% Sc1 and 26% O4.", "The structure's symmetry forbids piezoelectricity.", "The remaining notes are on the crystal's structure and ground state.", "Another structure of this formula, one built by analogy with a form of Y₃TaO₇, in space group C222_1, lies 13 meV per atom below the crystal."], "on_the_method": {"known_error": "In our tests against measurements, in r²SCAN, electronic permittivities under 5, in transition metals' compounds, were typically 10% off (4 crystals)."}}, "run_times": {"this_property": ["r²SCAN DFPT Γ-point phonons, permittivity and Born charges with their ground state (22 atoms, 48 k-points, further k-points of its own for the field's response): 36 s on 16 vCPUs (AMD EPYC)."]}}